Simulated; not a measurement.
{"material": "amorphous Ta₀.₆Zn₀.₄O₁.₉ on InAs", "family": "amorphous insulators on silicon, germanium and other cubic channels", "design": {"channel": "InAs", "host": "Ta", "guest": "Zn", "share": 0.4, "nitrogen": 0}, "what": "one periodic stack of amorphous Ta₀.₆Zn₀.₄O₁.₉ and InAs(001), with two interfaces", "formula": "In48Ta34Zn23As40O120", "method": "A stack is periodic, with two abrupt interfaces on InAs(001), and has no native oxide, interlayer, hydrogen or fixed charge. Both of the channel's faces end in In. The insulator has just enough extra anions to take the electrons of the faces' cut bonds. The insulator was melted and quenched between the faces by the learned potential PET-MAD, with every mass set to 25 u, under restraints that keep the channel whole, its back bonds free of anions, the anions apart and the film unpolarised. Then r²SCAN relaxed it for up to about eight steps at one k-point, with the channel's inner planes held, and lined up the two sides by the potentials at their atoms. The insulator's edges are medians over 6 cells of the glass alone, which PET-MAD quenched and r²SCAN relaxed. They are from PBE0 with 1/ε∞ of exact exchange, in one snapshot of PET-MAD's zero-point and 300 K vibrations. The channel's edges are HSE06's at r²SCAN's lattice, with the valence edge raised as spin–orbit coupling raises r²SCAN's. The code is our DFT code, but for the channel's lattice and spin–orbit shift and the glass's ε∞, which are VASP's.", "check_against_measurements": {"summary": "This method failed its check, against internal photoemission from one group on 12 channels and photoemission from seven groups on silicon. Between channels, a change in the insulator's conduction edge over the channel's valence edge was 0.68 eV off (root mean square), where 0.5 was allowed and predicting no change gives 0.70. A change of insulator was 0.69 eV off for electrons, against 0.64, and 0.87 for holes, against 0.92. Without silica, both were about twice as far off as predicting no change. Against internal photoemission, the conduction edges of insulators other than silica lay 0.5 eV too low on silicon, on average, and 0.5 eV too high on germanium. Barriers for holes were 0.7 eV too high on average, and Al₂O₃'s and HfO₂'s on silicon 0.9 to 2.3 eV too high. Nine of the alloy channels weren't compared, SiGe among them. The channel's gap, which the barrier for electrons subtracts, is unchecked, as are the density, the permittivity and the bonds.", "properties": {}}, "caveats": ["The potential feels no long-range field, and it sets where the ions near the interface end up, and so the interface's dipole. Melting eight pairs again in r²SCAN moved their mean barriers by up to 0.7 eV, and the standard errors leave that out.", "A stack has a gap if r²SCAN gives it over 0.3 eV at its one k-point. The others are averaged in, and the mean is unsound if they are the majority.", "By our own rule, a cell is partly crystallised if its cations' strongest Bragg peak is over half a perfect crystal's. Glassy ones have 0.15 to 0.4 of it, and some lie between.", "The hybrid's gaps of these glasses can miss those of real films by about 2 eV either way. Silica's is 9.9 eV against a measured 8.9 (Afanas'ev and Stesmans, 2000)."], "this_stack": {"electron_barrier_ev": 2.697, "hole_barrier_ev": 2.777, "r2scan_gap_at_one_k_point_ev": 1.319}, "mean_of_all_stacks": {"electron_barrier_ev": 2.693, "hole_barrier_ev": 2.781, "percent_with_a_gap": 100.0}, "partly_crystallised": false, "strongest_bragg_peak_of_the_cations": 0.197, "mean_atom_of_the_channel_faces": {"bonds_to_insulator_anions": 2.375, "bonds_to_insulator_cations": 0.062, "bonds_along_the_face": 0.0, "share_with_under_four_bonds": 0.0}, "largest_force_left_ev_angstrom": 0.126, "quench_ps": 13.8, "structure_from_learned_potential": {"lattice_angstrom": [[12.219, 0.0, 0.0], [0.0, 12.219, 0.0], [0.0, 0.0, 33.638]], "sites_fractional": [["In", 0.9731, 0.9936, 0.445], ["In", 0.2625, 0.2463, 0.448], ["In", 0.0242, 0.488, 0.4542], ["In", 0.2182, 0.7333, 0.457], ["In", 0.5431, 0.0074, 0.4512], ["In", 0.7217, 0.2597, 0.4589], ["In", 0.4618, 0.4678, 0.4511], ["In", 0.7759, 0.754, 0.4588], ["As", 0.1389, 0.3736, 0.4038], ["As", 0.3824, 0.108, 0.409], ["As", 0.1203, 0.8744, 0.4078], ["As", 0.3673, 0.6298, 0.4118], ["As", 0.6176, 0.3822, 0.407], ["As", 0.8642, 0.1479, 0.4111], ["As", 0.6421, 0.8662, 0.4067], ["As", 0.8806, 0.6144, 0.4129], ["In", 0.0018, 0.2541, 0.3629], ["In", 0.2491, 0.9977, 0.3628], ["In", 0.9954, 0.7445, 0.3638], ["In", 0.2552, 0.5068, 0.3613], ["In", 0.4969, 0.245, 0.3634], ["In", 0.7525, 0.0051, 0.3632], ["In", 0.5014, 0.7526, 0.3643], ["In", 0.7516, 0.5046, 0.3637], ["As", 0.125, 0.125, 0.3178], ["As", 0.375, 0.375, 0.3178], ["As", 0.125, 0.625, 0.3178], ["As", 0.375, 0.875, 0.3178], ["As", 0.625, 0.125, 0.3178], ["As", 0.875, 0.375, 0.3178], ["As", 0.625, 0.625, 0.3178], ["As", 0.875, 0.875, 0.3178], ["In", 0.0, 0.0, 0.2724], ["In", 0.25, 0.25, 0.2724], ["In", 0.0, 0.5, 0.2724], ["In", 0.25, 0.75, 0.2724], ["In", 0.5, 0.0, 0.2724], ["In", 0.75, 0.25, 0.2724], ["In", 0.5, 0.5, 0.2724], ["In", 0.75, 0.75, 0.2724], ["As", 0.125, 0.375, 0.227], ["As", 0.375, 0.125, 0.227], ["As", 0.125, 0.875, 0.227], ["As", 0.375, 0.625, 0.227], ["As", 0.625, 0.375, 0.227], ["As", 0.875, 0.125, 0.227], ["As", 0.625, 0.875, 0.227], ["As", 0.875, 0.625, 0.227], ["In", 0.0, 0.25, 0.1816], ["In", 0.25, 0.0, 0.1816], ["In", 0.0, 0.75, 0.1816], ["In", 0.25, 0.5, 0.1816], ["In", 0.5, 0.25, 0.1816], ["In", 0.75, 0.0, 0.1816], ["In", 0.5, 0.75, 0.1816], ["In", 0.75, 0.5, 0.1816], ["As", 0.125, 0.125, 0.1362], ["As", 0.375, 0.375, 0.1362], ["As", 0.125, 0.625, 0.1362], ["As", 0.375, 0.875, 0.1362], ["As", 0.625, 0.125, 0.1362], ["As", 0.875, 0.375, 0.1362], ["As", 0.625, 0.625, 0.1362], ["As", 0.875, 0.875, 0.1362], ["In", 0.0042, 0.9962, 0.0932], ["In", 0.2512, 0.2516, 0.0899], ["In", 0.0003, 0.5018, 0.0873], ["In", 0.2462, 0.7528, 0.0925], ["In", 0.4999, 0.0025, 0.0915], ["In", 0.7423, 0.2632, 0.0923], ["In", 0.5037, 0.4978, 0.0901], ["In", 0.749, 0.7526, 0.0895], ["As", 0.12, 0.3639, 0.0423], ["As", 0.3939, 0.1395, 0.0447], ["As", 0.1369, 0.8865, 0.0453], ["As", 0.3726, 0.6281, 0.0497], ["As", 0.637, 0.3873, 0.0391], ["As", 0.8777, 0.1342, 0.0559], ["As", 0.6249, 0.8846, 0.0465], ["As", 0.8736, 0.635, 0.0408], ["In", 0.0146, 0.1945, 0.0008], ["In", 0.27, 0.013, 0.001], ["In", 0.0071, 0.7695, 0.0007], ["In", 0.2717, 0.4783, 0.007], ["In", 0.5196, 0.2557, 0.9925], ["In", 0.7575, 0.0244, 0.0069], ["In", 0.4936, 0.7546, 0.0038], ["In", 0.7345, 0.5337, 0.9886], ["O", 0.4425, 0.4725, 0.698], ["O", 0.0969, 0.8308, 0.7662], ["O", 0.1764, 0.1249, 0.8214], ["O", 0.0869, 0.2918, 0.6575], ["Zn", 0.5647, 0.3712, 0.7015], ["O", 0.982, 0.8888, 0.5736], ["O", 0.7369, 0.6631, 0.9058], ["Ta", 0.2075, 0.5964, 0.62], ["O", 0.2999, 0.647, 0.6601], ["O", 0.6285, 0.9566, 0.8303], ["Ta", 0.0998, 0.1313, 0.7675], ["Ta", 0.3613, 0.7037, 0.8635], ["O", 0.4462, 0.641, 0.9588], ["O", 0.4947, 0.7123, 0.7048], ["Zn", 0.1478, 0.9331, 0.5323], ["Zn", 0.0515, 0.7803, 0.6034], ["O", 0.8637, 0.5208, 0.8674], ["O", 0.643, 0.1625, 0.864], ["Zn", 0.7046, 0.487, 0.8896], ["O", 0.7745, 0.971, 0.6424], ["O", 0.2526, 0.9572, 0.9298], ["Ta", 0.9279, 0.3845, 0.9144], ["Ta", 0.625, 0.6472, 0.8132], ["O", 0.8344, 0.9138, 0.471], ["O", 0.9897, 0.0779, 0.6402], ["O", 0.5307, 0.5166, 0.5072], ["Zn", 0.4111, 0.4302, 0.6404], ["Zn", 0.2424, 0.4023, 0.8964], ["O", 0.6049, 0.4847, 0.9346], ["O", 0.6986, 0.0207, 0.7393], ["O", 0.0176, 0.9561, 0.5023], ["Ta", 0.0511, 0.8051, 0.7094], ["Ta", 0.3634, 0.0612, 0.749], ["Ta", 0.7948, 0.9738, 0.6964], ["Zn", 0.1637, 0.099, 0.9245], ["Ta", 0.6051, 0.422, 0.5499], ["Ta", 0.0645, 0.2924, 0.5237], ["O", 0.3022, 0.6633, 0.7394], ["O", 0.0092, 0.0202, 0.7802], ["O", 0.071, 0.4587, 0.9061], ["O", 0.5208, 0.9384, 0.5066], ["Ta", 0.4779, 0.0038, 0.553], ["O", 0.0671, 0.2764, 0.7919], ["O", 0.4459, 0.0691, 0.7012], ["O", 0.7995, 0.6479, 0.7001], ["Ta", 0.6772, 0.5363, 0.623], ["Zn", 0.1425, 0.3411, 0.6086], ["O", 0.6388, 0.5174, 0.8381], ["O", 0.4096, 0.8954, 0.9797], ["O", 0.4247, 0.0151, 0.7974], ["O", 0.1067, 0.6385, 0.9791], ["Ta", 0.0175, 0.8822, 0.8151], ["O", 0.6255, 0.1177, 0.6429], ["O", 0.495, 0.7103, 0.8309], ["O", 0.5939, 0.1162, 0.5599], ["O", 0.9927, 0.6668, 0.906], ["O", 0.3853, 0.1138, 0.5285], ["O", 0.2158, 0.7608, 0.6014], ["O", 0.3944, 0.3627, 0.9064], ["O", 0.2179, 0.8004, 0.5157], ["O", 0.379, 0.3399, 0.4802], ["O", 0.7984, 0.1618, 0.5877], ["Ta", 0.3509, 0.7795, 0.6933], ["Zn", 0.8595, 0.3023, 0.5911], ["Ta", 0.9208, 0.9711, 0.9275], ["O", 0.7426, 0.7303, 0.8315], ["Ta", 0.127, 0.6006, 0.9275], ["Ta", 0.4526, 0.5047, 0.936], ["O", 0.8116, 0.083, 0.9016], ["O", 0.9204, 0.0537, 0.9735], ["O", 0.7713, 0.9533, 0.5545], ["O", 0.9602, 0.3662, 0.4908], ["O", 0.1055, 0.6223, 0.4782], ["O", 0.2255, 0.3713, 0.84], ["O", 0.8634, 0.7399, 0.518], ["Ta", 0.7278, 0.1675, 0.7557], ["O", 0.3557, 0.2066, 0.7617], ["O", 0.991, 0.1802, 0.5496], ["Zn", 0.7601, 0.8952, 0.8449], ["O", 0.3985, 0.5651, 0.8843], ["Ta", 0.4149, 0.9508, 0.9265], ["Zn", 0.2716, 0.1302, 0.5705], ["Ta", 0.6481, 0.7029, 0.7036], ["O", 0.662, 0.6971, 0.9782], ["O", 0.2691, 0.7128, 0.822], ["O", 0.4782, 0.723, 0.5758], ["O", 0.4653, 0.05, 0.8825], ["O", 0.8257, 0.1786, 0.7963], ["O", 0.9839, 0.2647, 0.8692], ["O", 0.0699, 0.6255, 0.5804], ["Ta", 0.7028, 0.7954, 0.9372], ["O", 0.2535, 0.5052, 0.9422], ["O", 0.99, 0.7513, 0.6568], ["O", 0.0336, 0.1928, 0.7228], ["O", 0.6357, 0.7338, 0.4933], ["O", 0.546, 0.2406, 0.9282], ["O", 0.1245, 0.8895, 0.8511], ["Ta", 0.5414, 0.0769, 0.8296], ["O", 0.5348, 0.4814, 0.6099], ["O", 0.6736, 0.471, 0.6736], ["Zn", 0.7983, 0.3814, 0.6931], ["O", 0.9282, 0.9068, 0.7113], ["O", 0.1882, 0.8248, 0.6886], ["Zn", 0.5367, 0.8046, 0.6213], ["O", 0.2112, 0.4378, 0.725], ["Ta", 0.3208, 0.7565, 0.5574], ["O", 0.6861, 0.1404, 0.9688], ["O", 0.951, 0.7465, 0.8296], ["O", 0.7748, 0.3224, 0.903], ["O", 0.3632, 0.9025, 0.5667], ["O", 0.4716, 0.2879, 0.6617], ["O", 0.5916, 0.159, 0.4726], ["O", 0.2191, 0.703, 0.902], ["O", 0.9338, 0.4613, 0.7015], ["O", 0.0788, 0.5467, 0.6512], ["Zn", 0.1425, 0.5771, 0.5311], ["O", 0.3916, 0.457, 0.7826], ["O", 0.6401, 0.6392, 0.7576], ["O", 0.4002, 0.6995, 0.5077], ["O", 0.8553, 0.4822, 0.9476], ["O", 0.6918, 0.3001, 0.7264], ["O", 0.209, 0.2723, 0.5641], ["O", 0.8602, 0.2923, 0.6515], ["O", 0.4224, 0.4124, 0.9824], ["O", 0.7952, 0.8882, 0.9676], ["O", 0.4159, 0.8538, 0.6535], ["O", 0.6511, 0.5844, 0.5618], ["Zn", 0.0893, 0.4169, 0.6932], ["Ta", 0.4028, 0.2083, 0.8992], ["Ta", 0.699, 0.1905, 0.9142], ["Zn", 0.311, 0.3709, 0.5344], ["O", 0.5784, 0.8772, 0.9276], ["Zn", 0.0187, 0.0589, 0.5847], ["O", 0.8447, 0.5672, 0.6276], ["O", 0.2828, 0.5952, 0.5661], ["O", 0.0217, 0.8561, 0.9452], ["O", 0.4745, 0.3397, 0.5527], ["Ta", 0.3359, 0.5123, 0.7362], ["O", 0.0194, 0.6617, 0.7235], ["O", 0.9696, 0.2873, 0.9514], ["O", 0.3987, 0.1021, 0.6089], ["O", 0.8255, 0.8423, 0.8969], ["O", 0.6826, 0.3459, 0.5122], ["O", 0.1653, 0.4266, 0.5175], ["O", 0.3884, 0.1051, 0.9458], ["Zn", 0.8829, 0.129, 0.8476], ["O", 0.4315, 0.2184, 0.8437], ["Ta", 0.5433, 0.6658, 0.5269], ["O", 0.1674, 0.0212, 0.5753], ["Ta", 0.8871, 0.8845, 0.5276], ["Ta", 0.8705, 0.6722, 0.8722], ["O", 0.8977, 0.9663, 0.8373], ["O", 0.693, 0.8439, 0.7044], ["O", 0.5971, 0.1648, 0.7855], ["O", 0.3887, 0.8391, 0.8878], ["O", 0.1408, 0.2056, 0.4867], ["Ta", 0.4813, 0.1387, 0.6522], ["O", 0.0316, 0.0423, 0.9013], ["O", 0.2104, 0.0519, 0.7402], ["O", 0.2626, 0.4485, 0.6228], ["Zn", 0.1491, 0.856, 0.9067], ["Zn", 0.3646, 0.3167, 0.8047], ["Ta", 0.705, 0.0493, 0.5937], ["O", 0.6362, 0.683, 0.6438], ["O", 0.575, 0.9361, 0.5946], ["Zn", 0.4963, 0.2208, 0.5126], ["Ta", 0.9325, 0.6039, 0.6782], ["O", 0.1568, 0.1276, 0.98], ["O", 0.7252, 0.4056, 0.5896], ["O", 0.348, 0.8814, 0.7383], ["Zn", 0.959, 0.5218, 0.5924], ["O", 0.9975, 0.3794, 0.5782], ["Zn", 0.2578, 0.7894, 0.774], ["Ta", 0.967, 0.1958, 0.6712], ["O", 0.2375, 0.2148, 0.8947], ["O", 0.8379, 0.1265, 0.7053], ["Ta", 0.124, 0.2564, 0.8428]]}, "structure_after_r2scan": {"lattice_angstrom": [[12.219, 0.0, 0.0], [0.0, 12.219, 0.0], [0.0, 0.0, 33.638]], "sites_fractional": [["In", 0.9787, 0.9937, 0.4484], ["In", 0.2518, 0.2387, 0.4463], ["In", 0.0185, 0.473, 0.4551], ["In", 0.2115, 0.724, 0.4561], ["In", 0.5386, 0.9984, 0.4507], ["In", 0.7205, 0.2477, 0.4592], ["In", 0.4577, 0.4572, 0.4509], ["In", 0.7767, 0.7469, 0.4586], ["As", 0.1351, 0.37, 0.4026], ["As", 0.3789, 0.1024, 0.409], ["As", 0.1183, 0.8704, 0.4083], ["As", 0.3667, 0.6242, 0.4128], ["As", 0.6171, 0.3748, 0.4076], ["As", 0.8639, 0.14, 0.4119], ["As", 0.6421, 0.8597, 0.4069], ["As", 0.8806, 0.6065, 0.413], ["In", 0.9974, 0.2492, 0.3629], ["In", 0.2456, 0.9937, 0.3626], ["In", 0.9929, 0.7412, 0.3643], ["In", 0.2542, 0.5055, 0.3615], ["In", 0.4942, 0.2416, 0.3638], ["In", 0.7505, 0.0017, 0.3637], ["In", 0.499, 0.749, 0.3647], ["In", 0.7481, 0.5009, 0.364], ["As", 0.125, 0.125, 0.3178], ["As", 0.375, 0.375, 0.3178], ["As", 0.125, 0.625, 0.3178], ["As", 0.375, 0.875, 0.3178], ["As", 0.625, 0.125, 0.3178], ["As", 0.875, 0.375, 0.3178], ["As", 0.625, 0.625, 0.3178], ["As", 0.875, 0.875, 0.3178], ["In", 0.0, 0.0, 0.2724], ["In", 0.25, 0.25, 0.2724], ["In", 0.0, 0.5, 0.2724], ["In", 0.25, 0.75, 0.2724], ["In", 0.5, 0.0, 0.2724], ["In", 0.75, 0.25, 0.2724], ["In", 0.5, 0.5, 0.2724], ["In", 0.75, 0.75, 0.2724], ["As", 0.125, 0.375, 0.227], ["As", 0.375, 0.125, 0.227], ["As", 0.125, 0.875, 0.227], ["As", 0.375, 0.625, 0.227], ["As", 0.625, 0.375, 0.227], ["As", 0.875, 0.125, 0.227], ["As", 0.625, 0.875, 0.227], ["As", 0.875, 0.625, 0.227], ["In", 0.0, 0.25, 0.1816], ["In", 0.25, 0.0, 0.1816], ["In", 0.0, 0.75, 0.1816], ["In", 0.25, 0.5, 0.1816], ["In", 0.5, 0.25, 0.1816], ["In", 0.75, 0.0, 0.1816], ["In", 0.5, 0.75, 0.1816], ["In", 0.75, 0.5, 0.1816], ["As", 0.125, 0.125, 0.1362], ["As", 0.375, 0.375, 0.1362], ["As", 0.125, 0.625, 0.1362], ["As", 0.375, 0.875, 0.1362], ["As", 0.625, 0.125, 0.1362], ["As", 0.875, 0.375, 0.1362], ["As", 0.625, 0.625, 0.1362], ["As", 0.875, 0.875, 0.1362], ["In", 0.0061, 0.9936, 0.0928], ["In", 0.2486, 0.2533, 0.0898], ["In", 0.0025, 0.4983, 0.0877], ["In", 0.2474, 0.7515, 0.0916], ["In", 0.5006, 0.0004, 0.091], ["In", 0.7439, 0.2612, 0.0917], ["In", 0.5024, 0.4979, 0.0894], ["In", 0.7454, 0.755, 0.0892], ["As", 0.1102, 0.3533, 0.0412], ["As", 0.3959, 0.1427, 0.0456], ["As", 0.1403, 0.8867, 0.0443], ["As", 0.366, 0.6201, 0.0477], ["As", 0.635, 0.3841, 0.0393], ["As", 0.872, 0.1239, 0.0557], ["As", 0.6135, 0.8745, 0.044], ["As", 0.8782, 0.6369, 0.043], ["In", 0.0052, 0.1737, 0.9987], ["In", 0.2768, 0.0172, 0.0012], ["In", 0.0119, 0.7643, 0.0011], ["In", 0.2616, 0.4681, 0.0066], ["In", 0.5234, 0.2476, 0.9921], ["In", 0.749, 0.0131, 0.0064], ["In", 0.4825, 0.7404, 0.9988], ["In", 0.7456, 0.5282, 0.9942], ["O", 0.4402, 0.4421, 0.6962], ["O", 0.0865, 0.7995, 0.7657], ["O", 0.1513, 0.098, 0.8285], ["O", 0.0874, 0.2588, 0.6565], ["Zn", 0.5659, 0.3457, 0.6988], ["O", 0.9914, 0.8659, 0.5729], ["O", 0.7243, 0.6428, 0.9059], ["Ta", 0.2076, 0.5673, 0.6175], ["O", 0.2995, 0.6159, 0.6591], ["O", 0.6127, 0.9424, 0.8311], ["Ta", 0.1133, 0.1113, 0.7697], ["Ta", 0.3459, 0.6745, 0.8614], ["O", 0.437, 0.6258, 0.9535], ["O", 0.4928, 0.68, 0.7024], ["Zn", 0.1507, 0.9104, 0.5358], ["Zn", 0.0553, 0.7553, 0.6031], ["O", 0.8514, 0.5028, 0.8677], ["O", 0.6227, 0.1503, 0.8636], ["Zn", 0.6948, 0.4689, 0.8889], ["O", 0.7734, 0.9367, 0.6442], ["O", 0.2372, 0.9294, 0.9204], ["Ta", 0.9131, 0.3675, 0.9143], ["Ta", 0.6127, 0.6177, 0.8115], ["O", 0.8399, 0.9052, 0.4722], ["O", 0.9928, 0.0462, 0.6425], ["O", 0.5314, 0.4955, 0.5073], ["Zn", 0.4115, 0.4016, 0.6382], ["Zn", 0.253, 0.413, 0.888], ["O", 0.5873, 0.4579, 0.9303], ["O", 0.6912, 0.9949, 0.7407], ["O", 0.0253, 0.9381, 0.5032], ["Ta", 0.049, 0.7803, 0.7086], ["Ta", 0.3396, 0.0125, 0.7475], ["Ta", 0.7888, 0.9445, 0.6984], ["Zn", 0.1464, 0.0672, 0.9219], ["Ta", 0.6031, 0.3984, 0.5502], ["Ta", 0.0597, 0.2704, 0.5224], ["O", 0.304, 0.6319, 0.7392], ["O", 0.0121, 0.0014, 0.7817], ["O", 0.0524, 0.4434, 0.9052], ["O", 0.5274, 0.9253, 0.5058], ["Ta", 0.483, 0.9863, 0.5528], ["O", 0.0654, 0.2537, 0.7936], ["O", 0.4192, 0.0563, 0.7021], ["O", 0.8015, 0.6248, 0.6984], ["Ta", 0.6802, 0.5114, 0.6224], ["Zn", 0.1388, 0.3109, 0.6075], ["O", 0.6304, 0.4899, 0.8366], ["O", 0.388, 0.8797, 0.9781], ["O", 0.4086, 0.9969, 0.7968], ["O", 0.0936, 0.6233, 0.9792], ["Ta", 0.0022, 0.8629, 0.8121], ["O", 0.6186, 0.0753, 0.6472], ["O", 0.4773, 0.6722, 0.8281], ["O", 0.5993, 0.0926, 0.5636], ["O", 0.9803, 0.6528, 0.9052], ["O", 0.3882, 0.0946, 0.5276], ["O", 0.2212, 0.7321, 0.601], ["O", 0.3776, 0.3362, 0.9101], ["O", 0.2193, 0.779, 0.516], ["O", 0.3713, 0.3283, 0.4793], ["O", 0.8024, 0.1315, 0.5937], ["Ta", 0.3498, 0.7457, 0.6914], ["Zn", 0.8571, 0.2755, 0.5933], ["Ta", 0.903, 0.9517, 0.9265], ["O", 0.7218, 0.7082, 0.8314], ["Ta", 0.1115, 0.5793, 0.9277], ["Ta", 0.4409, 0.4827, 0.9359], ["O", 0.7898, 0.0609, 0.9014], ["O", 0.9061, 0.0358, 0.9723], ["O", 0.777, 0.9295, 0.5563], ["O", 0.9546, 0.3469, 0.4905], ["O", 0.1049, 0.6068, 0.477], ["O", 0.213, 0.3487, 0.8399], ["O", 0.8692, 0.7231, 0.516], ["Ta", 0.7181, 0.1425, 0.756], ["O", 0.2794, 0.1586, 0.7656], ["O", 0.9898, 0.1552, 0.5482], ["Zn", 0.7422, 0.8711, 0.8429], ["O", 0.3733, 0.5312, 0.8822], ["Ta", 0.3932, 0.924, 0.9231], ["Zn", 0.274, 0.1102, 0.5686], ["Ta", 0.6477, 0.6711, 0.703], ["O", 0.6562, 0.678, 0.9796], ["O", 0.2517, 0.6849, 0.8209], ["O", 0.4785, 0.6958, 0.5762], ["O", 0.4492, 0.0277, 0.8828], ["O", 0.8118, 0.1551, 0.7972], ["O", 0.9638, 0.2479, 0.8696], ["O", 0.0715, 0.6017, 0.579], ["Ta", 0.6897, 0.7743, 0.9369], ["O", 0.2381, 0.4866, 0.9422], ["O", 0.9907, 0.7262, 0.6556], ["O", 0.0395, 0.1669, 0.7242], ["O", 0.64, 0.713, 0.4935], ["O", 0.529, 0.213, 0.9291], ["O", 0.1051, 0.8657, 0.8493], ["Ta", 0.5254, 0.062, 0.8291], ["O", 0.5372, 0.4545, 0.6094], ["O", 0.6743, 0.4521, 0.6745], ["Zn", 0.7978, 0.3554, 0.6938], ["O", 0.9203, 0.8753, 0.7132], ["O", 0.1894, 0.7936, 0.6891], ["Zn", 0.5385, 0.7786, 0.6215], ["O", 0.2074, 0.4101, 0.721], ["Ta", 0.3253, 0.7339, 0.5566], ["O", 0.6779, 0.1366, 0.9706], ["O", 0.9313, 0.725, 0.8272], ["O", 0.7598, 0.305, 0.9031], ["O", 0.3675, 0.8797, 0.5641], ["O", 0.4771, 0.2605, 0.6583], ["O", 0.5855, 0.1509, 0.4711], ["O", 0.2048, 0.677, 0.9001], ["O", 0.9332, 0.4373, 0.7007], ["O", 0.0776, 0.5175, 0.6482], ["Zn", 0.145, 0.5597, 0.5289], ["O", 0.3799, 0.4133, 0.7796], ["O", 0.6367, 0.6061, 0.756], ["O", 0.4052, 0.6786, 0.5074], ["O", 0.8431, 0.4663, 0.9485], ["O", 0.6888, 0.2747, 0.7252], ["O", 0.2063, 0.2509, 0.5613], ["O", 0.8642, 0.2647, 0.6539], ["O", 0.4154, 0.4026, 0.9844], ["O", 0.7784, 0.8747, 0.9659], ["O", 0.4152, 0.8274, 0.6535], ["O", 0.6532, 0.5591, 0.5619], ["Zn", 0.0842, 0.3864, 0.6906], ["Ta", 0.3817, 0.184, 0.8997], ["Ta", 0.6835, 0.174, 0.9136], ["Zn", 0.3062, 0.3611, 0.5355], ["O", 0.5599, 0.8484, 0.929], ["Zn", 0.0207, 0.04, 0.5862], ["O", 0.8459, 0.5422, 0.6261], ["O", 0.2838, 0.5672, 0.5635], ["O", 0.0102, 0.8424, 0.9443], ["O", 0.4696, 0.3202, 0.5508], ["Ta", 0.3323, 0.4796, 0.7341], ["O", 0.0211, 0.6352, 0.7215], ["O", 0.9575, 0.2724, 0.9517], ["O", 0.4001, 0.0759, 0.6074], ["O", 0.8116, 0.8217, 0.8961], ["O", 0.6856, 0.3274, 0.5129], ["O", 0.1583, 0.4062, 0.5157], ["O", 0.3653, 0.0786, 0.9456], ["Zn", 0.8739, 0.1036, 0.8476], ["O", 0.4109, 0.1946, 0.8436], ["Ta", 0.5477, 0.644, 0.5268], ["O", 0.1706, 0.0028, 0.578], ["Ta", 0.8935, 0.866, 0.5275], ["Ta", 0.8584, 0.6553, 0.8713], ["O", 0.8782, 0.943, 0.834], ["O", 0.6876, 0.8133, 0.7066], ["O", 0.5822, 0.1437, 0.7837], ["O", 0.3819, 0.8077, 0.8848], ["O", 0.1299, 0.1837, 0.4832], ["Ta", 0.4754, 0.1101, 0.6525], ["O", 0.008, 0.0264, 0.8982], ["O", 0.1899, 0.9919, 0.7397], ["O", 0.2632, 0.4198, 0.6199], ["Zn", 0.129, 0.8246, 0.9035], ["Zn", 0.3327, 0.279, 0.8027], ["Ta", 0.7073, 0.0187, 0.5964], ["O", 0.638, 0.6583, 0.6427], ["O", 0.5768, 0.9064, 0.5929], ["Zn", 0.4769, 0.2123, 0.506], ["Ta", 0.9335, 0.5786, 0.6767], ["O", 0.1446, 0.1028, 0.9774], ["O", 0.7248, 0.3785, 0.5905], ["O", 0.3484, 0.8488, 0.7384], ["Zn", 0.9615, 0.4966, 0.5909], ["O", 0.9941, 0.3519, 0.5779], ["Zn", 0.2431, 0.7534, 0.7712], ["Ta", 0.9682, 0.1637, 0.6737], ["O", 0.2214, 0.1869, 0.8944], ["O", 0.8362, 0.0967, 0.7067], ["Ta", 0.1079, 0.2352, 0.8465]]}, "definitions": "The barrier for holes is the channel's valence edge less the insulator's, and that for electrons is the insulator's conduction edge less the channel's. By our own rule, the glass's valence edge passes over one filled level for every 20 anions, which in oxides usually puts it 0.2 to 0.7 eV under the highest, and with nitrogen can put it further. Its conduction edge passes over up to as many empty levels that are spread over fewer than ten atoms.", "run_times": ["r²SCAN and HSE06 on the channel's crystal in our DFT code (8 atoms): 52 s on 16 vCPUs (AMD EPYC).", "melt, quench and vibrations of the glass with PET-MAD, 6 runs (107 atoms): 2,468 to 2,674 s each on 4 vCPUs (AMD EPYC).", "r²SCAN relaxation of the glass in our DFT code, 6 runs (107 atoms): 416 to 2,277 s each on 16 vCPUs (AMD EPYC, Intel Xeon).", "levels of the glass in our DFT code, once with HSE06 and twice with dielectric-dependent PBE0, 6 runs (107 atoms): 409 to 850 s each on 16 vCPUs (Intel Xeon).", "melt and quench of the insulator on the channel with PET-MAD, 10 runs (265 atoms): 716 to 1,541 s each on 16 vCPUs (AMD EPYC, Intel Xeon).", "r²SCAN relaxation of the stack in our DFT code, 10 runs (265 atoms): 433 to 1,535 s each on 16 vCPUs (AMD EPYC, Intel Xeon)."]}